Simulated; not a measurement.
{"property": "core-level binding energies and their shifts (XPS)", "surface": "amorphous SiO₂ with 4.1 OH per nm²", "species": "What this step leaves on the surface.", "step": "Later ligand exchange, on amorphous SiO₂ with 4.1 OH per nm²: first SbCl₃ binds at O–H and loses Cl as HCl; and in this step the grafted group loses Cl as HCl to another O–H", "equation": "O–H* + O–SbCl₂* → (O)₂SbCl* + HCl", "notation": "A star marks what is bound to the surface. The atoms before a grafted atom count the surface's hydrogens that its ligands have taken, and it may be bonded to more.", "molecules": ["SbCl₃, antimony trichloride", "HCl, hydrogen chloride"], "structure_from": "r²SCAN+rVV10 in our DFT code relaxed it, after a search with a learned potential. In that functional the step's energy is +0.81 eV, where a negative one is downhill. That doesn't show that the step occurs, and the product may have lower forms.", "series": ["Core levels after a step on amorphous SiO₂ with 4.1 OH per nm²: first MCl₃ binds at O–H and loses Cl as HCl; and in this step the grafted group loses Cl as HCl to another O–H, changing the central atom M", "Core levels after a step on amorphous SiO₂ with 4.1 OH per nm²: first SbL₃ binds at O–H and loses L as HL; and in this step the grafted group loses L as HL to another O–H, changing the ligand L"], "slab": "The slab was cut from a glass that the learned potential PET-MAD-S 1.6 quenched from the melt, and that r²SCAN+rVV10 relaxed to zero stress. Its lower part is held, and the cut bonds there are capped with H or OH. That potential chose which silanols to condense, and annealed the top, and r²SCAN+rVV10 then chose among several forms. Here its cell has 60 O, 29 Si, 10 H, Sb and Cl in all, on 1.45 nm², which makes 0.69 of the added species per nm². This is one patch of 1.5 nm² of one glass, whose sites differ from each other and from other patches'. It has strained small rings, and hollows about 5 Å deep. The clean face is metastable, as a rearranged form of a slab of 101 atoms lies about 1.6 eV lower in r²SCAN+rVV10.", "definition": "A binding energy is the energy that takes one electron out of that atom's core shell, with the other electrons relaxed and the nuclei held, as in the main line of an X-ray photoelectron spectrum (XPS). It counts from the clean face's vacuum level, with the substrate's own lines held where they are on the clean face, as spectra are aligned in practice. A measured spectrum counts from the sample's Fermi level, and so lies several eV lower, so it's the distances between the lines here, the substrate's included, that compare with one. A shift is this line less the other, so that a positive one is a higher binding energy. Its initial-state part is the change in the depth of the shell's Kohn–Sham level without a hole, and its final-state part is the rest, which is negative where the hole is better screened. Satellites, multiplets and vibrations are left out.", "method": "Plane-wave PAW DFT in VASP 6.6.1, in r²SCAN, HSE06 and PBEsol, all on that one structure, with a cutoff of 450 eV, real-space projectors, Gaussian smearing of 0.05 eV, the Γ point, and the Coulomb kernel cut off across the vacuum. The PAW files are O, Si_GW, H, Sb_d_GW and Cl_GW. Each energy is the difference of two self-consistent total energies, with and without the hole (ΔSCF). The hole is spherical and has no spin, and the rest of the core is frozen. The runs have no spin. The electron leaves the slab. Our own classical correction turns the thin slab, with a hole in every cell, into a thick solid with one hole. It treats the hole as a charge in a layered dielectric (after Komsa and Pasquarello, Phys. Rev. Lett. 110, 095505, 2013), whose permittivity is the slab's own answer to a field in r²SCAN. With a hole the bands' fillings are held, with few or no empty bands, so VASP's warnings of too few bands and of their order are expected. The energy is minimised until a step gains under 3 meV, or for at most 16 steps (twice, if those still gain over 30), in PBEsol from the ground state's orbitals, and then in each other functional from the last one's. That aims at the state which grows out of the ground state, though where the hole pulls an empty level down, electrons can drift into it. Charges are Bader's, from critic2, and count the hole's own. They're only a rough guide to a shift, since a hole makes its atom's basin swell, and the border between two atoms of one element moves easily. So a species' gain of Bader electrons overstates what the hole draws from the slab, most of all where its atom is bonded to the surface. A bond here is a distance within about 0.4 Å of the sum of two covalent radii.", "scale": "The calculation gives only differences, so each functional is made to match one measured line of each element, which no shift depends on: Sb 3d5/2 at 528.2 eV from the Fermi level in antimony (as given by the X-Ray Data Booklet), with HSE06 made to match r²SCAN on SbH3 gas instead; Cl 2p3/2 at 207.39 eV in HCl gas (as given by Beach, 1985); O 1s at 539.9 eV in H2O gas (as given by Ozaki et al., 2016); Si 2p3/2 at 107.1 eV in SiH4 gas (our estimate from the 107.3 eV that Ozaki et al., 2016 give for Si 2p, which we take for the doublet's centre). ", "known_errors": "Our lab check was on OH, water and small molecules on oxides, half of them on TiO₂. r²SCAN missed 14 measured shifts between two lines of one element in one sample by 0.30 eV on average, or 11% of their mean size (HSE06 by 0.31 eV and PBEsol by 0.29 eV), and by 1.1 at most, and had the right sign in 14 of the 14 of 0.2 eV or more. It missed 4 distances between lines of unlike elements by 0.34 eV on average, or 0.16% (HSE06 by 0.26 eV and PBEsol by 0.53 eV), and by 0.5 at most. That met our own marks. It had no case like this one, with such a species on this sort of substrate, so these values' errors may be larger. The scale of Sb is set in a metallic crystal, and carries over to other materials less well. On such scales r²SCAN's binding energies of gases were off from measurements by -0.1 to +0.1 eV for Sn, -1.2 to -0.3 eV for Ti, -1.1 to -0.3 eV for Cr, +0.3 to +0.4 eV for Fe and +0.2 to +0.9 eV for Co (at most 0.3%), and no other element was tested. A distance between such a line and another element's has that error too, and shifts between like compounds should be surer. On the molecules by which we chose the PAW files, r²SCAN's shifts differed on average from those of all-electron PySCF, whose whole core relaxes, by 0.01 eV for Sb (0%; 3 molecules; 0.03 eV in the final-state part alone), 0.09 eV for Cl (3%; 7 molecules; 0.03 eV in the final-state part alone), 0.03 eV for O (2%; 8 molecules; 0.05 eV in the final-state part alone) and 0.18 eV for Si (7%; 6 molecules; 0.11 eV in the final-state part alone). In tests on a few insulators and semiconductors, a line moved by 0.03 eV on average and 0.16 at most with the holes twice as far apart, at the same coverage (21 holes, in PBEsol); by 0.03 eV on average and 0.10 at most with a thicker slab (9 holes, in PBEsol); by 0.01 eV on average and 0.08 at most with a finer k-mesh (15 holes, in PBEsol); by 0.03 eV on average and 0.13 at most with a cutoff of 600 eV and exact projectors (9 holes, in r²SCAN). Between our thin slabs of one compound, the distance of the substrate's own lines from each other varies by up to about 0.4 eV (0.7 in SrTiO₃). No shift of a surface species from a free molecule was checked against measurements, and such a one also has the error of the face's vacuum level. The lines are for this coverage, and include the field of the species in the other cells. In three PBEsol tests outside metals, a quarter of the coverage moved a line by 0.14 to 0.37 eV, or 14 to 27% of the species' change to the vacuum level. A line also depends on its structure: bonds 0.02 Å shorter moved one molecule's Hf 4f by 0.22 eV.", "substrate": {"about": "Its own lines are of a hole on one atom near the clean slab's middle, which is only 5 Å under its outermost atoms, moved by their initial-state shifts to the mean of that element's atoms there.", "binding_energy_eV": {"Si 2p3/2": {"r²SCAN": 108.86, "HSE06": 108.91, "PBEsol": 108.59}, "O 1s": {"r²SCAN": 538.2, "HSE06": 538.17, "PBEsol": 538.16}}, "standard_deviation_of_those_atoms'_levels_in_r²SCAN_eV": {"Si": 0.18, "O": 0.16}, "electronic_permittivity_in_the_slab's_middle_in_r²SCAN": 2.3, "change_of_the_vacuum_level_from_the_clean_face's_in_r²SCAN_eV": 0.05}, "lines": [{"line": "Sb 3d5/2", "atom": "Sb1", "which_is": "Sb in ClSb, bonded to Cl, and to 2 O of the surface", "atoms_like_it_with_itself": 1, "bond_lengths_ang": {"Cl": [2.35], "surface O": [1.95, 1.98]}, "height_over_the_clean_face's_outermost_heavy_atom_ang": 0.6, "doubt": "Its energy was slow to settle, probably as electrons drifted into a level that the hole pulls down. So every functional's value may include some or all of that transfer, and a measured line may be split, or lie higher. ", "binding_energy_eV": {"r²SCAN": 536.97, "HSE06": 537.12, "PBEsol": 536.86}, "in_r²SCAN": {"bader_charge_without_and_with_the_hole_e": [1.9, 2.26], "species'_gain_of_bader_electrons_with_the_hole": 0.38, "correction_for_the_hole's_images_already_included_eV": 2.42}}, {"line": "Cl 2p3/2", "atom": "Cl2", "which_is": "Cl in ClSb, bonded to Sb", "atoms_like_it_with_itself": 1, "bond_lengths_ang": {"Sb": [2.35]}, "height_over_the_clean_face's_outermost_heavy_atom_ang": 2.2, "doubt": "Its energy was slow to settle, probably as electrons drifted into a level that the hole pulls down. So every functional's value may include some or all of that transfer, and a measured line may be split, or lie higher. ", "binding_energy_eV": {"r²SCAN": 204.97, "HSE06": 204.97, "PBEsol": 204.98}, "in_r²SCAN": {"bader_charge_without_and_with_the_hole_e": [-0.56, 0.12], "species'_gain_of_bader_electrons_with_the_hole": 0.21, "correction_for_the_hole's_images_already_included_eV": 2.51}}, {"line": "O 1s", "atom": "O3", "which_is": "surface O bonded to Si, and to Sb of the species", "atoms_like_it_with_itself": 2, "bond_lengths_ang": {"Si": [1.61], "species Sb": [1.95]}, "height_over_the_clean_face's_outermost_heavy_atom_ang": -0.4, "doubt": "Its energy was slow to settle, probably as electrons drifted into a level that the hole pulls down. So every functional's value may include some or all of that transfer, and a measured line may be split, or lie higher. ", "binding_energy_eV": {"r²SCAN": 537.42, "HSE06": 537.4, "PBEsol": 537.47}, "shifts": [{"from": "the substrate's own line", "eV": {"r²SCAN": -0.79, "HSE06": -0.77, "PBEsol": -0.69}, "initial-state_part_in_r²SCAN_eV": -0.29, "final-state_part_in_r²SCAN_eV": -0.5}], "in_r²SCAN": {"bader_charge_without_and_with_the_hole_e": [-1.45, -0.84], "range_of_the_like_atoms'_initial-state_shifts_from_this_one_eV": [0.0, 0.09], "correction_for_the_hole's_images_already_included_eV": 2.35}}], "agreement_of_the_functionals": {"shifts_whose_sign_they_agree_on": 1, "shifts_whose_sign_they_disagree_on": 0, "their_mean_span": "0.09 eV, or 12% of the shifts' mean size"}, "clean_face's_top_atoms'_binding_energies_in_r²SCAN_eV": ["O bonded to H and Si, 0.0 Å deep: 537.80", "O bonded to H and Si, 0.4 Å deep: 538.92", "O bonded to 2 Si, 2.8 Å deep: 538.15"], "structure": {"about": "In Å, with z along the outward normal. The atoms with lines are numbered, and the rest of the species and the slab's nearest atoms follow.", "cell_ang": [[12.048, 0.0, 0.0], [-0.184, 12.041, 0.0], [0.0, 0.0, 23.0]], "atoms": ["Sb1 0.00 0.00 0.00", "Cl2 -0.29 1.68 1.62", "O3 1.41 0.92 -0.99", "Si 1.35 2.23 -1.93", "O -1.43 0.66 -1.19", "O 1.85 1.80 -3.44", "O -0.15 2.82 -2.02", "O 2.33 3.40 -1.34", "H -2.59 -0.67 -0.81", "O -2.57 -1.62 -0.60", "Si -1.59 2.04 -2.03"]}, "run_times": ["the ground state of a slab in VASP, in PBEsol and then r²SCAN and then HSE06, with its answer to a field (101 atoms): 2,603 s on 16 vCPUs (AMD EPYC).", "a core hole of a slab in VASP, in PBEsol and then r²SCAN and then HSE06, 3 runs (101 atoms): 786 to 1,310 s each on 16 vCPUs (AMD EPYC)."]}